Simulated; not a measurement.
{"formula": "LiFePO4", "space_group": "Cmcm", "property": "shifts of the vibrations at Γ with pressure", "method": {"name": "harmonic modes at Γ, from force constants by displacements in r²SCAN+U, in cells with 2% less and more volume, with the shape and atoms relaxed, in the same magnetic order", "program": "The DFT code, with our own scripts for the modes and their slopes", "known_error": "We haven't tested a magnet's slopes against measurement, but in 14 insulators without moments, half of 62 measured slopes, all under 10 cm⁻¹ per GPa, were met within 0.4."}, "notes": ["A Grüneisen parameter is −d ln ν/d ln V, and a slope is that times the frequency over the bulk modulus, both at zero pressure and 0 K.", "In our tests, two codes' Grüneisen parameters differed by up to 0.15 for lines above 170 cm⁻¹, and mostly by up to 0.4 for those from 90 to 150, and none under 90 was compared. For a line near 90 cm⁻¹ that pressure softens fast, they were −5.9 and −4.4.", "Polar modes are taken at their transverse frequencies.", "The remaining notes are on the crystal's structure and ground state.", "The measured crystal that matches it was made under high pressure, and may be only metastable at normal pressure.", "A real form can lie above another if it is made at high pressure or temperature. DFT can also misrank two forms, as r²SCAN puts rutile above anatase, and hcp Co above bcc.", "In our tests on oxides, the gap in r²SCAN with a U missed measured ones by 0.5 eV on average, and was about as often too wide as too narrow.", "r²SCAN+U can choose the wrong magnetic order, or give one to a crystal that really has none."], "caution": "The crystal's structure or ground state is in some doubt; see the notes after the results.", "values": {"highest_mode_slope_cm-1_per_GPa": 4.9, "highest_mode_gruneisen_parameter": 0.52, "least_gruneisen_parameter_of_modes_from_50_cm-1": -0.5, "modes": [{"frequency_cm-1": 129, "symmetry": "B3g", "allowed_in": "Raman", "gruneisen_parameter": -0.5, "slope_cm-1_per_GPa": -0.5, "kinetic_energy_and_motion": "O 59%, P 30%; shifts PO₄ groups"}, {"frequency_cm-1": 157, "symmetry": "Au", "allowed_in": "neither Raman nor infrared", "gruneisen_parameter": 2.5, "slope_cm-1_per_GPa": 3.3, "kinetic_energy_and_motion": "Fe 98%"}, {"frequency_cm-1": 170, "symmetry": "B1u", "allowed_in": "infrared", "gruneisen_parameter": 0.19, "slope_cm-1_per_GPa": 0.3, "kinetic_energy_and_motion": "Fe 65%, O 29%"}, {"frequency_cm-1": 173, "symmetry": "B1g", "allowed_in": "Raman", "gruneisen_parameter": 0.75, "slope_cm-1_per_GPa": 1.1, "kinetic_energy_and_motion": "O 74%, Li 22%; turns PO₄ groups"}, {"frequency_cm-1": 177, "symmetry": "B3u", "allowed_in": "infrared", "gruneisen_parameter": -0.31, "slope_cm-1_per_GPa": -0.5, "kinetic_energy_and_motion": "O 63%, Fe 22%"}, {"frequency_cm-1": 195, "symmetry": "B1u", "allowed_in": "infrared", "gruneisen_parameter": 2.61, "slope_cm-1_per_GPa": 4.3, "kinetic_energy_and_motion": "Fe 76%; stretches Fe–O"}, {"frequency_cm-1": 220, "symmetry": "Au", "allowed_in": "neither Raman nor infrared", "gruneisen_parameter": 0.25, "slope_cm-1_per_GPa": 0.5, "kinetic_energy_and_motion": "O 98%; turns PO₄ groups"}, {"frequency_cm-1": 227, "symmetry": "B1g", "allowed_in": "Raman", "gruneisen_parameter": 2.25, "slope_cm-1_per_GPa": 4.4, "kinetic_energy_and_motion": "O 60%, P 28%; shifts PO₄ groups"}, {"frequency_cm-1": 237, "symmetry": "B3u", "allowed_in": "infrared", "gruneisen_parameter": 3.46, "slope_cm-1_per_GPa": 7.0, "kinetic_energy_and_motion": "O 62%, Li 29%"}, {"frequency_cm-1": 240, "symmetry": "B2u", "allowed_in": "infrared", "gruneisen_parameter": 1.75, "slope_cm-1_per_GPa": 3.6, "kinetic_energy_and_motion": "Fe 96%"}, {"frequency_cm-1": 243, "symmetry": "B1g", "allowed_in": "Raman", "gruneisen_parameter": 1.84, "slope_cm-1_per_GPa": 3.8, "kinetic_energy_and_motion": "Li 65%, O 33%"}, {"frequency_cm-1": 249, "symmetry": "Ag", "allowed_in": "Raman", "gruneisen_parameter": 1.03, "slope_cm-1_per_GPa": 2.2, "kinetic_energy_and_motion": "O 63%, P 33%; shifts PO₄ groups"}, {"frequency_cm-1": 252, "symmetry": "B3u", "allowed_in": "infrared", "gruneisen_parameter": 1.39, "slope_cm-1_per_GPa": 3.0, "kinetic_energy_and_motion": "Li 55%, Fe 33%"}, {"frequency_cm-1": 269, "symmetry": "B2g", "allowed_in": "Raman", "gruneisen_parameter": 1.52, "slope_cm-1_per_GPa": 3.5, "kinetic_energy_and_motion": "O 100%; turns PO₄ groups"}, {"frequency_cm-1": 298, "symmetry": "B2u", "allowed_in": "infrared", "gruneisen_parameter": 0.64, "slope_cm-1_per_GPa": 1.6, "kinetic_energy_and_motion": "Fe 61%, O 31%"}, {"frequency_cm-1": 342, "symmetry": "B1u", "allowed_in": "infrared", "gruneisen_parameter": 1.36, "slope_cm-1_per_GPa": 4.0, "kinetic_energy_and_motion": "O 77%, Fe 20%; turns PO₄ groups"}, {"frequency_cm-1": 352, "symmetry": "B3g", "allowed_in": "Raman", "gruneisen_parameter": 1.46, "slope_cm-1_per_GPa": 4.4, "kinetic_energy_and_motion": "O 84%; turns PO₄ groups"}, {"frequency_cm-1": 380, "symmetry": "Ag", "allowed_in": "Raman", "gruneisen_parameter": 1.78, "slope_cm-1_per_GPa": 5.8, "kinetic_energy_and_motion": "Li 83%, O 16%"}, {"frequency_cm-1": 398, "symmetry": "B2u", "allowed_in": "infrared", "gruneisen_parameter": 2.09, "slope_cm-1_per_GPa": 7.1, "kinetic_energy_and_motion": "Li 85%"}, {"frequency_cm-1": 424, "symmetry": "Au", "allowed_in": "neither Raman nor infrared", "gruneisen_parameter": 0.98, "slope_cm-1_per_GPa": 3.6, "kinetic_energy_and_motion": "O 100%; bends PO₄ groups"}, {"frequency_cm-1": 428, "symmetry": "B2g", "allowed_in": "Raman", "gruneisen_parameter": 0.52, "slope_cm-1_per_GPa": 1.9, "kinetic_energy_and_motion": "O 100%; bends PO₄ groups"}, {"frequency_cm-1": 442, "symmetry": "Ag", "allowed_in": "Raman", "gruneisen_parameter": 0.87, "slope_cm-1_per_GPa": 3.3, "kinetic_energy_and_motion": "O 97%; bends PO₄ groups"}, {"frequency_cm-1": 452, "symmetry": "B1u", "allowed_in": "infrared", "gruneisen_parameter": 4.06, "slope_cm-1_per_GPa": 15.7, "kinetic_energy_and_motion": "Li 88%"}, {"frequency_cm-1": 458, "symmetry": "B3g", "allowed_in": "Raman", "gruneisen_parameter": 3.63, "slope_cm-1_per_GPa": 14.2, "kinetic_energy_and_motion": "Li 71%, O 28%"}, {"frequency_cm-1": 505, "symmetry": "B2u", "allowed_in": "infrared", "gruneisen_parameter": 1.0, "slope_cm-1_per_GPa": 4.3, "kinetic_energy_and_motion": "O 86%; bends PO₄ groups"}, {"frequency_cm-1": 528, "symmetry": "B3u", "allowed_in": "infrared", "gruneisen_parameter": 0.19, "slope_cm-1_per_GPa": 0.9, "kinetic_energy_and_motion": "O 66%, P 32%; bends PO₄ groups"}, {"frequency_cm-1": 548, "symmetry": "B1g", "allowed_in": "Raman", "gruneisen_parameter": 0.16, "slope_cm-1_per_GPa": 0.8, "kinetic_energy_and_motion": "O 75%, P 25%; bends PO₄ groups"}, {"frequency_cm-1": 580, "symmetry": "B2u", "allowed_in": "infrared", "gruneisen_parameter": 0.41, "slope_cm-1_per_GPa": 2.0, "kinetic_energy_and_motion": "O 71%, P 29%; bends PO₄ groups"}, {"frequency_cm-1": 597, "symmetry": "B1u", "allowed_in": "infrared", "gruneisen_parameter": 0.3, "slope_cm-1_per_GPa": 1.5, "kinetic_energy_and_motion": "O 70%, P 26%; bends PO₄ groups"}, {"frequency_cm-1": 604, "symmetry": "Ag", "allowed_in": "Raman", "gruneisen_parameter": 0.58, "slope_cm-1_per_GPa": 3.0, "kinetic_energy_and_motion": "O 68%, P 22%; bends PO₄ groups"}, {"frequency_cm-1": 624, "symmetry": "B3g", "allowed_in": "Raman", "gruneisen_parameter": 0.49, "slope_cm-1_per_GPa": 2.6, "kinetic_energy_and_motion": "O 74%, P 16%; bends PO₄ groups"}, {"frequency_cm-1": 933, "symmetry": "B2u", "allowed_in": "infrared", "gruneisen_parameter": 0.52, "slope_cm-1_per_GPa": 4.2, "kinetic_energy_and_motion": "O 92%; stretches P–O"}, {"frequency_cm-1": 936, "symmetry": "B1g", "allowed_in": "Raman", "gruneisen_parameter": 0.48, "slope_cm-1_per_GPa": 3.8, "kinetic_energy_and_motion": "O 58%, P 42%; stretches P–O antisymmetrically"}, {"frequency_cm-1": 941, "symmetry": "Ag", "allowed_in": "Raman", "gruneisen_parameter": 0.51, "slope_cm-1_per_GPa": 4.1, "kinetic_energy_and_motion": "O 90%; stretches P–O"}, {"frequency_cm-1": 955, "symmetry": "B3u", "allowed_in": "infrared", "gruneisen_parameter": 0.46, "slope_cm-1_per_GPa": 3.8, "kinetic_energy_and_motion": "O 56%, P 43%; stretches P–O antisymmetrically"}, {"frequency_cm-1": 1016, "symmetry": "Ag", "allowed_in": "Raman", "gruneisen_parameter": 0.49, "slope_cm-1_per_GPa": 4.3, "kinetic_energy_and_motion": "O 65%, P 35%; stretches P–O antisymmetrically"}, {"frequency_cm-1": 1044, "symmetry": "B2u", "allowed_in": "infrared", "gruneisen_parameter": 0.52, "slope_cm-1_per_GPa": 4.7, "kinetic_energy_and_motion": "O 65%, P 35%; stretches P–O antisymmetrically"}, {"frequency_cm-1": 1050, "symmetry": "B1u", "allowed_in": "infrared", "gruneisen_parameter": 0.59, "slope_cm-1_per_GPa": 5.3, "kinetic_energy_and_motion": "O 60%, P 40%; stretches P–O antisymmetrically"}, {"frequency_cm-1": 1099, "symmetry": "B3g", "allowed_in": "Raman", "gruneisen_parameter": 0.52, "slope_cm-1_per_GPa": 4.9, "kinetic_energy_and_motion": "O 56%, P 44%; stretches P–O antisymmetrically"}], "bulk_modulus_GPa": 117, "percent_change_of_axes_for_1_percent_of_volume": {"a": 0.34, "b": 0.23, "c": 0.43}}, "measured": ["Measured on LiFePO4 (olivine, Pnma): bulk modulus 91.5 GPa (powder, equation of state).", "Measured on LiFePO4 (olivine, Pnma): bulk modulus 106 GPa (powder, equation of state)."], "structure": {"cell": {"a": 5.588, "b": 8.252, "c": 6.15}, "sites": [["Li", "4c", 0, 0.3358, 0.25], ["Fe", "4a", 0, 0, 0], ["P", "4c", 0, 0.6494, 0.25], ["O", "8f", 0, 0.2458, 0.5449], ["O", "8g", 0.2217, 0.5349, 0.25]], "relaxed_in": "r²SCAN+U (U = 2.5 eV on Fe)", "starting_structure": "a measured one from the Crystallography Open Database"}, "ground_state": {"method": "r²SCAN+U", "program": "dft", "energy_above_hull_meV_per_atom": 12, "magnetic_order": "antiferromagnetic"}, "notes_on_the_results": {"notes": ["A separate calculation of its harmonic spectrum, by frozen waves, found no imaginary mode at its own wavevectors.", "The remaining notes are on the crystal's structure and ground state.", "The crystal lies 12 meV per atom above another structure of this formula, a measured one (COD 4001845) in space group Pnma.", "In rougher runs, whose k-points may differ, another magnetic order lies only 1.5 meV per Fe above the one that is given, and has a gap in r²SCAN+U that is about 0.6 eV narrower."]}, "run_times": {"this_property": ["r²SCAN+U relaxation in a fixed cell, 6 runs (14 atoms, 288 k-points, spin-polarised): from 24 s (2 steps) to 68 s (5 steps) on 16 vCPUs (AMD EPYC), summing to 4.1 min.", "r²SCAN+U finite-difference Γ-point phonons with their ground state, 3 runs (14 atoms, 60 k-points, spin-polarised): 3.8 to 4.0 min each on 16 vCPUs (Intel Xeon), summing to 12 min.", "Together these used 4.2 vCPU-hours."]}}